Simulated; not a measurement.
{"formula": "ScFeGa5", "space_group": "P4/mmm", "property": "magnetocrystalline anisotropy and orbital moments", "method": {"name": "r²SCAN with spin–orbit coupling, in the projected form, by second variation, summed by tetrahedra", "program": "dft", "known_error": "On 20 ferromagnetic metals in our tests, given their measured structures and orders, it had the measured easy direction for 16 and the anisotropy constant within a factor of two for 10, but another order can reverse its sign. r²SCAN has no unique form for spins that can tilt. On 60 random magnets with small cells, in the DFT code but with smearing, older PAW data and coarser k-meshes, the spin–orbit part in its multicollinear form, which we trust less, differed from the projected form's by a median of 21%, and had the other sign for 6. In the projected form, second variation came within 10% of self-consistent runs for 56 of the 58 of those that had both."}, "notes": ["In the calculated order, spins are opposed in all of the Fe–Fe pairs at 4.13 Å and in none at 5.84 Å. The real crystal's pattern can be another.", "The anisotropy is for 0 K, and includes the dipolar energy. We haven't tested the orbital moments against measurements.", "The remaining notes are on the crystal's structure and ground state.", "r²SCAN can give a metal moments that are too large, or that the real one lacks, and can choose the wrong order."], "structure": {"cell": {"a": 4.131, "c": 6.645}, "sites": [["Sc", "1a", 0, 0, 0], ["Fe", "1b", 0, 0, 0.5], ["Ga", "1c", 0.5, 0.5, 0], ["Ga", "4i", 0, 0.5, 0.302]], "relaxed_in": "r²SCAN", "starting_structure": "a calculated one from the Materials Project"}, "values": {"anisotropy_constant_MJ_per_m3": -0.25, "anisotropy_energy_meV_per_magnetic_atom": -0.18, "easy_plane_at_right_angles_to": "c", "direction_is_clear_of_the_k_point_error": true, "orbital_moments_μB": {"spins along c": {"Fe": 0.044}, "spins along a": {"Fe": 0.053}}}, "ground_state": {"method": "r²SCAN", "program": "dft", "energy_above_hull_meV_per_atom": 0, "magnetic_order": "antiferromagnetic"}, "notes_on_the_results": {"notes": ["Spin–orbit coupling is added to the collinear state by second variation. In r²SCAN the spin moments within atomic spheres are Fe ±1.98 μB.", "The spins lie in the plane at right angles to c. Along c they cost 0.177 meV per magnetic atom more, so K = −0.250 MJ/m³, to within about 0.005 from the k-points and how they are summed.", "In meV per magnetic atom, the energy along a less that along c is made of −0.181 from spin–orbit coupling in second variation with smearing, −0.003 from removing the smearing and +0.007 from the dipolar fields between the atoms (without a sample's shape). Half the change in each element's spin–orbit energy is Sc −0.008, Fe −0.111, Ga −0.064. That splits what two elements cause together equally between them, and would add up to the first part if second order were exact.", "Orbital moments are means over a site's atoms, projected on orthogonalised (Löwdin) atomic orbitals, in second variation, and positive where parallel to the atom's spin.", "The dipolar part is summed over the spin density of the run without spin–orbit coupling. It leaves out each atom's field on itself, taking an atom to be all the points that lie nearest to it. With touching spheres as the atoms, it would be +0.009 meV per magnetic atom, in place of +0.007.", "In its projected form, r²SCAN sees the spin density only along the direction that is being tested, so a tilt of the spins away from that direction has no exchange field.", "The finest k-mesh has 1,944 points. The directions' energies are summed on it by tetrahedra, which have no smearing but converge more slowly with the k-mesh. The density, the spin and orbital moments and the elements' shares have a Gaussian smearing of 0.1 eV. The PAW data and the cutoff, of 561 eV, are the defaults of the DFT code."]}, "run_times": {"this_property": ["r²SCAN single point (14 atoms, 243 k-points, spin-polarised): 62 s on 4 vCPUs (Intel Xeon).", "NumPy and SciPy, dipolar sum over the spin density: 16 s on 4 vCPUs (Intel Xeon).", "r²SCAN single point with force-theorem magnetic anisotropy, continued from the converged state (14 atoms, 243 k-points, 1,944-point k-mesh for the non-self-consistent bands, spin-polarised): 9.1 min on 4 vCPUs (Intel Xeon).", "Together these used 42 vCPU-minutes."]}}